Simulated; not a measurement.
{"formula": "RbHoSe2", "space_group": "R-3m", "property": "Bader charges", "method": {"name": "r²SCAN+rVV10, with Bader's analysis of the density", "program": "our DFT code", "known_error": "In our tests on ten compounds of lanthanides with 4f in the core, our DFT code's charge on the lanthanide was 0.03 to 0.08 e higher than VASP's, and no other element's differed by more."}, "notes": ["A Bader charge is not an oxidation state: in a salt it's usually smaller, and in an alloy it also counts how the atoms share the space.", "Our own script averages the atoms' charges, and gives any maximum of the density on a bond between two like atoms of a non-metal or metalloid to those atoms.", "The remaining notes are on the crystal's structure and ground state.", "Ho is calculated as trivalent, with its 4f electrons held in the core, so their moment and levels are left out. Its PAW file is pslibrary's, regenerated with an added f projector that was set by agreement with VASP.", "The gap in r²SCAN+rVV10 is usually too narrow, but the 4f levels that are left out, above all Pr's and Tb's, can really lie inside a wide gap, and make the real one narrower still."], "values": {"mean_charges_e": {"Rb": 0.79, "Ho": 1.91, "Se": -1.35}, "mean_basin_volumes_Å3": {"Rb": 27.9, "Ho": 16.2, "Se": 37.3}}, "structure": {"cell": {"a": 4.168, "c": 23.672}, "sites": [["Rb", "3a", 0, 0, 0], ["Ho", "3b", 0, 0, 0.5], ["Se", "6c", 0, 0, 0.2321]], "relaxed_in": "r²SCAN+rVV10", "starting_structure": "a measured one from the Crystallography Open Database"}, "ground_state": {"method": "r²SCAN+rVV10", "program": "our DFT code", "energy_above_hull_meV_per_atom": 0, "magnetic_order_without_4f_moments": "none"}, "run_times": {"this_property": ["Our DFT code, r²SCAN+rVV10 single point with Bader charges (4 atoms, 392 k-points): 11 s on 4 vCPUs (AMD EPYC)."]}}